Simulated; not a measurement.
{"formula": "SiO2", "space_group": "I-43m", "property": "Pockels effect", "method": {"name": "r²SCAN perturbation theory for χ⁽²⁾, the Raman tensors, the Born charges and the vibrations at Γ, in a clamped cell at 0 K and at low optical frequency", "program": "The DFT code, with our own scripts for combining those by Veithen, Gonze and Ghosez's formula", "known_error": "In our tests on ten bulk crystals with gaps over 1.5 eV in r²SCAN, a main entry was typically 16% from the measured one and 0.6 to 1.3 times it, but three or four times off against films of AlN and GaN, and other entries were rougher."}, "notes": ["r is in Voigt's notation, with x, y and z along a, b and c. Symmetry gives the entries that aren't listed, and all change sign in the inverted crystal.", "Each largest value is over all polarisations of the light and directions of the field. The field's sense, which isn't given, is the one that makes r positive, and its parts' signs follow that.", "A field E changes the refractive index n by −n³rE/2.", "A direction in square brackets is a lattice vector's.", "The remaining notes are on the crystal's structure and ground state.", "The gap in r²SCAN is typically 20 to 30% too narrow, by our tests."], "caution": "The crystal's structure or ground state is in some doubt; see the notes after the results.", "structure": {"cell": {"a": 8.774}, "sites": [["Si", "12d", 0.25, 0.5, 0], ["O", "24g", 0.1452, 0.1452, 0.4597]], "relaxed_in": "r²SCAN", "starting_structure": "a calculated one from the Materials Project"}, "values": {"largest_r_pm_per_V": 0.35, "largest_n3r_pm_per_V": 0.91, "largest_n3r_over_the_permittivity_along_the_field_pm_per_V": 0.29, "of_the_largest_r": {"light_polarised": "along [111]", "field": "along [111]", "electrons_part_pm_per_V": 0.3, "ions_part_pm_per_V": 0.05, "clamped_permittivity_along_the_field": 3.12, "vibrations_that_give_most": [{"frequency_cm-1": 1093, "part_pm_per_V": -0.1, "kinetic_energy": "76% on O and 24% on Si"}, {"frequency_cm-1": 446, "part_pm_per_V": 0.09, "kinetic_energy": "63% on O and 37% on Si"}, {"frequency_cm-1": 309, "part_pm_per_V": 0.07, "kinetic_energy": "99% on O"}]}, "r_pm_per_V": {"r41": -0.31}, "electrons_parts_pm_per_V": {"r41": -0.26}, "ions_parts_pm_per_V": {"r41": -0.04}, "refractive_index": 1.372}, "measured": ["Measured on SiO2 (quartz, P3121): refractive index 1.544 (optical frequencies).", "Measured on SiO2 (quartz, P3121): refractive index 1.553 (at 589.3 nm, 293 K)."], "ground_state": {"method": "r²SCAN", "program": "dft", "energy_above_hull_meV_per_atom": 16, "magnetic_order": "none"}, "notes_on_the_results": {"notes": ["The electrons' response keeps r²SCAN's own gap, which is about 6.5 eV on its k-mesh, though a mesh can miss the band edges. The cell is clamped, as above its acoustic resonances, so the part that a piezoelectric strain adds is left out.", "The product n³r is largest for about the same light and field as r.", "The ratio of n³r to the clamped permittivity along the field is largest for about the same light and field as r.", "The remaining notes are on the crystal's structure and ground state.", "The crystal lies 16 meV per atom above another structure of this formula, a measured one (COD 9005017) in space group P3_221."]}, "run_times": {"this_property": ["r²SCAN DFPT Raman tensors and χ⁽²⁾ with their ground state (18 atoms, 2×2×2 k-mesh, 3×3×3 k-mesh for the density and further k-points of its own for the field's response): 21 s on 16 vCPUs (Intel Xeon).", "r²SCAN DFPT Γ-point phonons, permittivity and Born charges with their ground state (18 atoms, 3×3×3 k-mesh, further k-points of its own for the field's response): 17 s on 16 vCPUs (Intel Xeon).", "Together these used 10 vCPU-minutes."]}}